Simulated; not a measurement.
{"formula": "EuCl3", "space_group": "P2_1/m", "property": "lattice thermal conductivity", "of": {"temperature_K": 300}, "method": {"name": "the phonons' Boltzmann equation with three-phonon, four-phonon and isotope scattering but none by electrons or spins, and wave-like tunnelling between branches, on forces from r²SCAN+rVV10", "program": "The DFT code, phono3py 4.13 and FourPhonon 1.3, with our own scripts for the force constants", "known_error": "In our test of r²SCAN near 300 K on 44 crystals that are bonded in three dimensions, it lay typically 13% above single crystals' measured values and 50% above polycrystals', and one in ten was off by a factor of 2. None of those was a metal or a magnet, or held hydrogen."}, "notes": ["The conductivity is a mean over directions, for the perfect lattice as it is at 0 K, whether or not that survives to this temperature.", "The force constants were fitted to the forces in 178 randomly displaced supercells, without the long-range forces of Born charges, for which the crystal's gap in r²SCAN+rVV10 is too narrow.", "The forces are those of the ferromagnetic state that was calculated, at 0 K. Heat that the spins carry is left out, and so is their scattering of phonons. That scattering would lower the lattice's part, above all where the spins are disordered. In our test at 300 K, MnF₂, MnO and MnTe, and NiO and Fe₂O₃ with a U, came out at 0.7 to 1.4 times their measured conductivities, but Cr₂O₃ at 3.4 times.", "The strongest bonds set the cubic forces' share, which says little of a loosely held atom.", "The carriers' medians are weighted by the heat that each mode carries, and that of the free path needn't be the product of the other two. These medians follow whichever modes still carry the heat, so more scattering can raise them.", "Branches are counted from the lowest at each wavevector.", "The phonons' mesh has 1,377 wavevectors, and a listed mode's share of the heat is that of all its equivalent wavevectors together. The modes nearest Γ also stand for the longer waves that the mesh misses, so their shares, and those of the lowest frequencies, depend on the mesh.", "Tunnelling between branches is in the conductivity, and is left out of the shares of the heat and of the medians.", "As calculated, the crystal has no gap, or one of under 0.1 eV. Heat that electrons carry, which is most of a good metal's, is left out, and so is their scattering of phonons.", "An element's sites are numbered in the order in which the structure lists them.", "The heat capacity and the diffusivity too are the vibrations' alone.", "Wavevectors q are in the reciprocal axes of the conventional cell.", "The remaining notes are on the crystal's structure and ground state.", "r²SCAN puts Eu's filled 4f levels too high, which narrows the gap of a compound of divalent Eu or closes it, and its volume can be 5% too small. It also binds trivalent Eu too weakly, by about 0.6 eV for each Eu atom beyond its usual error, in our test against measurement.", "Beside the open 4f shell of trivalent Ce, Eu or Yb, the gap in r²SCAN+rVV10 usually opens at the 4f levels, and was 4 to 8 times too narrow in our tests on five oxides.", "r²SCAN+rVV10 can choose the wrong magnetic order, or give one to a crystal that really has none."], "caution": "The crystal's structure or ground state is in some doubt; see the notes after the results.", "structure": {"cell": {"a": 7.279, "b": 4.193, "c": 7.412, "beta": 119.69}, "sites": [["Eu", "2e", 0.1658, 0.25, 0.3297], ["Cl", "2e", 0.1155, 0.25, 0.9136], ["Cl", "2e", 0.579, 0.25, 0.6988], ["Cl", "2e", 0.8055, 0.25, 0.3939]], "relaxed_in": "r²SCAN+rVV10", "starting_structure": "a calculated one from the Materials Project"}, "values": {"conductivity_W_per_m_K": 1.7, "conductivity_by_axis_W_per_m_K": {"a": 1.4, "b": 2.3, "c": 1.3}, "principal_conductivities_W_per_m_K": [1.3, 1.5, 2.3], "isotopically_pure_conductivity_W_per_m_K": 1.7, "conductivity_in_100_nm_grains_W_per_m_K": 1.4, "conductivity_by_axis_within_one_100_nm_grain_W_per_m_K": {"a": 1.1, "b": 1.9, "c": 1.1}, "frequency_below_which_heat_is_carried_in_100_nm_grains_cm-1": {"50%": 47, "90%": 168}, "percent_of_heat_by_the_lowest_three_branches_in_100_nm_grains": 73, "lattice_thermal_diffusivity_mm2_per_s": 1.1, "isochoric_heat_capacity_MJ_per_m3_K": 1.61, "heat_carriers": {"median_free_path_nm": 14, "median_speed_km_per_s": 2.0, "median_lifetime_ps": 6.4, "percent_of_heat_capacity_that_carries_half_the_heat": 1.4}, "frequency_below_which_heat_is_carried_cm-1": {"50%": 40, "90%": 154}, "percent_of_heat_by_frequency_cm-1": {"0 to 20": 21, "20 to 40": 30, "40 to 60": 21, "60 to 80": 10, "80 to 100": 4, "100 to 120": 1, "120 to 140": 3, "140 to 160": 3, "160 to 180": 3, "180 to 200": 3, "over 200": 3}, "percent_of_heat_by_branch": {"1": 23, "2": 24, "3": 32, "4": 2, "5": 3, "6": 2, "7 to 24": 14}, "modes_that_carry_the_most_heat": [{"branch": 3, "at": "q = (0, 1/17, 0)", "equivalent_wavevectors": 2, "frequency_cm-1": 19, "speed_km_per_s": 4.0, "lifetime_ps": 69, "percent_of_heat": 3.7}, {"branch": 3, "at": "q = (1/9, 0, 0)", "equivalent_wavevectors": 2, "frequency_cm-1": 21, "speed_km_per_s": 3.5, "lifetime_ps": 39, "percent_of_heat": 1.9}, {"branch": 3, "at": "q = (0, 0, 1/9)", "equivalent_wavevectors": 2, "frequency_cm-1": 20, "speed_km_per_s": 3.4, "lifetime_ps": 41, "percent_of_heat": 1.8}, {"branch": 3, "at": "q = (0, 1/17, 1/9)", "equivalent_wavevectors": 4, "frequency_cm-1": 30, "speed_km_per_s": 3.9, "lifetime_ps": 17, "percent_of_heat": 1.6}, {"branch": 3, "at": "q = (1/9, 1/17, 0)", "equivalent_wavevectors": 4, "frequency_cm-1": 30, "speed_km_per_s": 3.9, "lifetime_ps": 16, "percent_of_heat": 1.5}, {"branch": 3, "at": "q = (1/9, 1/17, −1/9)", "equivalent_wavevectors": 4, "frequency_cm-1": 30, "speed_km_per_s": 3.8, "lifetime_ps": 16, "percent_of_heat": 1.5}, {"branch": 3, "at": "q = (1/9, 0, −1/9)", "equivalent_wavevectors": 2, "frequency_cm-1": 19, "speed_km_per_s": 3.3, "lifetime_ps": 34, "percent_of_heat": 1.4}, {"branch": 2, "at": "q = (0, 1/17, 0)", "equivalent_wavevectors": 2, "frequency_cm-1": 12, "speed_km_per_s": 2.5, "lifetime_ps": 64, "percent_of_heat": 1.3}], "heat_capacity_weighted_anharmonic_linewidth_percent_of_frequency": 3.5, "cubic_forces_at_classical_thermal_displacements_percent_of_harmonic": 22, "four_phonon_percent_of_heat_carrying_phonons_scattering": 5, "tunnelling_percent_of_conductivity": 13}, "ground_state": {"method": "r²SCAN+rVV10", "program": "dft", "energy_above_hull_meV_per_atom": 31, "magnetic_order": "ferromagnetic"}, "notes_on_the_results": {"notes": ["The direction of the lowest principal value lies 13° from c.", "The conductivity would be 5% higher without four-phonon scattering, and unchanged in the relaxation-time approximation.", "Our own correction for the longest sound waves, which phono3py's mesh samples poorly, gives 9% of the conductivity.", "The grains' walls are taken to scatter every phonon. The conductivity in grains includes 0.22 W/(m K) of tunnelling, which was calculated again with the walls' scattering added to the modes' widths. The values by axis within one grain include tunnelling.", "Tunnelling isn't calculated again for the mean values without four-phonon scattering and with one isotope of each element, but is held at 0.22 W/(m K).", "By the fitted force constants, the lowest optical mode at Γ is 80 cm⁻¹, moving the atoms mostly along b, with 95% of its kinetic energy on Eu; and the lowest mode of the waves that double the cell, at q = (1/2, 0, 1/2), is 28 cm⁻¹, with 64% of its kinetic energy on Eu and 36% on Cl (17% on Cl1 and 15% on Cl2). Under 40 cm⁻¹ the fit can be off by tens of cm⁻¹, and can hide a weak instability. A mode can be low because its atoms are heavy, so these shares needn't show which atom is held most loosely.", "A separate calculation of its harmonic spectrum, by frozen waves, found no imaginary mode at its own wavevectors.", "The remaining notes are on the crystal's structure and ground state.", "Its Eu has a moment of about 6 μB, which marks it as trivalent, or nearly so. The real trivalent ion has no moment in its ground state, since its orbital moment, which is left out here, cancels its spin. r²SCAN+rVV10 also puts its one empty majority-spin 4f level at or just above the Fermi level, which closes any real gap or makes it far too narrow."]}, "run_times": {"this_property": ["Drawing of randomly displaced supercells: 1 s on 4 vCPUs (AMD EPYC).", "r²SCAN+rVV10 single point, 182 runs (spin-polarised): from 24 s (24 atoms, 3×3×3 k-mesh) to 2.5 min (40 atoms, 48 k-points) on 16 vCPUs (AMD EPYC), summing to 3.7 h.", "phono3py and FourPhonon, phonon Boltzmann transport with three-phonon scattering and randomly sampled four-phonon processes, after a fit of force constants to given forces (8 atoms, 1,377 three-phonon q-points): 9.9 min on 16 vCPUs (AMD EPYC).", "Together these used 63 vCPU-hours."]}}